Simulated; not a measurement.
{"property": "XPS core-level shifts at a defect", "host": "diamond", "formula": "C", "space_group": "Fd-3m", "defect": "As on a site of C next to Mg on a site of C", "symbol": "As_C–Mg_C(+1)", "charge": 1, "series": ["Core-level shifts of As in diamond", "Core-level shifts of Mg in diamond", "Core-level shifts of the host's atoms around a guest on a site of C next to Mg on a site of C in diamond"], "method": "Every value is calculated by DFT, and not measured, in the plane-wave PAW program VASP 6.6.1. The cell has 216 sites, on a lattice from r²SCAN in our DFT code, with one mean-value k-point, a cutoff of 410 eV and the PAW files As_GW, C and Mg_GW. The start is the lowest state of this charge in an earlier search of many sites, shapes and spins, in r²SCAN and HSE06. Its relaxation is in the meta-GGA r²SCAN, as a closed shell. That state's bonds, charges and core levels are used to choose at most three atoms, within 5.5 Å of the defect. On that structure, r²SCAN, the screened hybrid HSE06 and the GGA PBEsol give each one's binding energy as the difference of two total energies (ΔSCF), without and with a whole core hole. Its electron leaves the cell, the valence electrons relax, and the atoms and the other core electrons are held. The hole has no spin, and there is no spin–orbit coupling. Such an energy holds a constant of the PAW file, so only its shift is given, from a reference in the same supercell. Our own code aligns each cell with the perfect one by its far atoms' core levels, and takes out the potential of a charged defect's images, as Kumagai and Oba's point charges (Phys. Rev. B 89, 195205) in the crystal's calculated static permittivity. The warm-ups start from neutral atoms' density, which in a charged cell draws a harmless warning from VASP's mixer (BRMIX).", "definitions": "A positive shift is to a higher binding energy. It's that between two peaks of one sample, with one Fermi level, in the limit of few defects. A defect that moves the Fermi level also moves all the peaks together, which isn't counted. A charged defect's own potential is counted, with no screening by free carriers or by a nearby defect of the other sign. The initial-state part is from the Kohn–Sham core level in the ground state, and the screening part is the rest, which is negative where the electrons screen the hole better than at the reference. The final state is the one that an SCF with a closed shell reached, and there are no satellites, widths or intensities. Few atoms lie beside a dilute defect, so a shift doesn't show that its peak could be seen. A small v is a vacancy.", "lab_check": "This method missed its lab check, whose mark was a mean miss of 25%. On 36 shifts of a host's atom with one or two known bonds changed, r²SCAN's mean miss was 0.63 eV, or 56% of the measured shifts' mean size (59% in HSE06 and 52% in PBEsol). Of the 34 that were measured at 0.3 eV or more, it gave 33 the right sign and 1 almost no shift, but it gave the smaller shift of Si–H in silicon the wrong sign. All are lines of O, C, Si, Ge or As, so no metal's line was checked, and none was measured at a lone defect in a bulk crystal. They are of the same bond at a surface, at an interface or in a film, where its strain, screening and charge differ. Our shift was too large in 13 of the 14 where our defect was charged (mostly O–H), and too small in 15 of the 22 where it was neutral. On 6 shifts between two forms of a guest, mostly in heavily doped or implanted samples, r²SCAN's mean miss was 2.55 eV (89%), with every sign right. Most of that miss is from two shifts in SiO₂ between forms of opposite charge, which it made about 2.5 times too large.", "known_error": "In our tests in r²SCAN, a cell about twice as large moved 35 shifts at 16 charged defects by a mean 0.02 eV (1.5% of their mean size) and at most 0.08, and 12 shifts at 6 neutral ones by a mean 0.04 eV (6%) and at most 0.15, at a deep defect in silicon. A cutoff of 600 eV with harder PAW files for the light elements moved 20 shifts by a mean 0.01 eV (0.7%). Like atoms' core levels in the perfect cells differ by up to 0.04 eV, and mostly by under 0.01, so a shift of under 0.1 eV means little. Searching 61 defects again, with three times the random moves, found a lower state at 7 of their 183 stable charges (4%).", "notes": ["A list of an atom's neighbours stops at twelve or fourteen, and may skip mere contacts, so more atoms can lie within its range of lengths.", "With one k-point, atoms that should be alike beside a deep defect in silicon can differ in their places and shifts, and the most shifted of them is the one given. This host has shown the same error.", "This PAW file for As freezes the shallow 3d shell that holds the hole, which can put its shifts off, above all beside O or F. ", "In our test on one pair of gas molecules, the frozen core of this PAW file for Mg made the Mg 2p shift 13% larger than all-electron ΔSCF's in PySCF."], "lines": [{"line": "As 3d", "atom": "As1", "which": "the defect's own As", "neighbours_in_r²SCAN": "6 C at 1.86 to 2.32 Å and 1 Mg at 2.21 Å", "against": "the line of As_C(+1) in the same crystal", "shift_eV": {"r²SCAN": -0.89, "HSE06": -0.74, "PBEsol": -0.89}, "agreement_between_methods": "The three methods agree on the sign. They span 0.15 eV, or 18% of their mean size.", "parts_in_r²SCAN_eV": {"initial_state": -0.43, "screening": -0.46}, "alignment_and_images_included_in_r²SCAN_eV": -0.01, "reference_sites_in_r²SCAN": [{"neighbours": "4 C at 1.77 Å"}]}, {"line": "Mg 2p", "atom": "Mg2", "which": "the defect's own Mg", "neighbours_in_r²SCAN": "9 C at 1.84 to 2.11 Å and 1 As at 2.21 Å", "against": "the line of Mg_C(-2) in the same crystal", "shift_eV": {"r²SCAN": 5.93, "HSE06": 6.08, "PBEsol": 5.75}, "agreement_between_methods": "The three methods agree on the sign. They span 0.33 eV, or 6% of their mean size.", "parts_in_r²SCAN_eV": {"initial_state": 5.85, "screening": 0.08}, "alignment_and_images_included_in_r²SCAN_eV": 1.95, "reference_sites_in_r²SCAN": [{"neighbours": "14 C at 1.83 to 2.56 Å"}]}, {"line": "C 1s", "atom": "C5", "which": "the C whose bonds the defect changes most, or one of several such, which is on or near a site of its own, 1.8 Å from the nearest part of the defect", "neighbours_in_r²SCAN": "3 C at 1.48 to 1.65 Å, 1 Mg at 1.84 Å and 1 As at 2.32 Å", "against": "the line of C in the perfect crystal", "shift_eV": {"r²SCAN": -0.85, "HSE06": -0.83, "PBEsol": -0.78}, "agreement_between_methods": "The three methods agree on the sign. They span 0.07 eV, or 9% of their mean size.", "parts_in_r²SCAN_eV": {"initial_state": -0.26, "screening": -0.59}, "alignment_and_images_included_in_r²SCAN_eV": 0.72, "reference_sites_in_r²SCAN": [{"neighbours": "4 C at 1.54 Å"}]}], "structure_in_r²SCAN": {"shape": "One As lies 0.42 Å from a 4-fold site of C, with 6 C at 1.86 to 2.32 Å and 1 Mg at 2.21 Å. One Mg lies between the sites, with 9 C at 1.84 to 2.11 Å and 1 As at 2.21 Å. A 4-fold site of C is empty, 1.12 Å from the As and 1.08 Å from the Mg. Those two atoms are 2.21 Å apart.", "largest_force_eV_per_Å": 0.01, "triplet_above_the_closed_shell_at_this_structure_and_k_point_eV": 2.16, "nearest_and_most_shifted_atoms": {"columns": "atom, x, y and z (Å from the defect's middle), and initial-state shift (eV; As 3d, C 1s and Mg 2p) from its own site in the perfect crystal, or for one of the defect's own atoms from its reference", "rows": ["As1 -0.642 0.641 -0.641 -0.43", "Mg2 0.634 -0.634 0.633 +5.85", "C3 0.954 1.149 0.955 -0.23", "C4 -1.149 -0.954 0.955 -0.23", "C5 0.957 -0.957 -1.148 -0.26", "C6 -0.079 -1.845 1.846 +1.70", "C7 1.846 0.079 1.846 +1.70", "C8 1.847 -1.846 -0.080 +1.69", "C9 -1.831 -0.147 -1.831 +0.22", "C10 0.147 1.831 -1.831 +0.21", "C11 -1.832 1.833 0.146 +0.21", "C12 2.719 -0.882 0.881 +1.52", "C13 0.882 -2.718 0.881 +1.52", "C14 0.882 -0.881 2.718 +1.53", "C15 -1.860 -0.010 1.839 +0.61", "C16 0.010 1.861 1.839 +0.61", "C17 3.568 -1.784 1.784 +0.87", "C18 1.784 -1.784 3.568 +0.87"]}, "references": {"As_C(+1)": "One As lies on a 4-fold site of C, with 4 C at 1.77 Å.", "Mg_C(-2)": "One Mg lies on a 4-fold site of C, with 12 C at 1.83 to 2.56 Å."}, "primitive_cell_Å": ["0.0000 1.7799 -1.7799", "-1.7799 -1.7799 0.0000", "0.0000 1.7799 1.7799"], "supercell_matrix": [[-3, 0, 3], [-3, 0, -3], [-3, -6, -3]], "nearest_image_Å": 10.7}, "run_times": ["r²SCAN relaxation in VASP, with core levels and a triplet's single point, 3 runs (216 atoms): 177 to 443 s each on 16 vCPUs (AMD EPYC).", "r²SCAN relaxation of the perfect cell in VASP, with core levels and Bader charges (216 atoms): 156 s on 16 vCPUs (AMD EPYC).", "r²SCAN single point in VASP, and its Bader charges in critic2 (216 atoms): 141 s on 16 vCPUs (AMD EPYC).", "r²SCAN single points without a core hole and with each, in VASP, from a semilocal warm-up, 4 runs (216 atoms): 105 to 654 s each on 16 vCPUs (AMD EPYC, Intel Xeon).", "HSE06 single point without a core hole, in VASP, from a semilocal warm-up, 4 runs (216 atoms): 373 to 546 s each on 16 vCPUs (AMD EPYC, Intel Xeon).", "HSE06 single point with a core hole, in VASP, from a semilocal warm-up, 6 runs (216 atoms): 301 to 508 s each on 16 vCPUs (AMD EPYC, Intel Xeon).", "PBEsol single points without a core hole and with each, in VASP, from a semilocal warm-up, 4 runs (216 atoms): 91 to 299 s each on 16 vCPUs (AMD EPYC).", "PBEsol single point without a core hole, in VASP, from a semilocal warm-up (216 atoms): 80 s on 16 vCPUs (AMD EPYC)."]}